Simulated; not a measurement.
{"formula": "MgCr2O4", "space_group": "Fd-3m", "property": "relaxed structure and ground state", "method": {"name": "PBE0", "program": "dft", "in_general": "The crystal is relaxed with density functional theory in a plane-wave PAW code, using PBE0, a hybrid functional with a quarter of exact exchange, with spin. DFT starts from a learned potential's guess (PET-MAD or PET-OMat) where that lies near the starting structure, and from the starting structure too where the guess goes far. A few collinear magnetic orders are tried wherever a moment survives, and the relaxation keeps the starting symmetry unless such an order lowers it. All this is at 0 K, for perfectly ordered crystals, without zero-point energy, spin–orbit coupling, a Hubbard U or long-range dispersion forces. Here r²SCAN relaxes each crystal first and searches its magnetic orders. PBE0 then relaxes it again on a coarser k-mesh, and its energy is corrected to the usual mesh by the change that r²SCAN shows between the two. In HSE06, where we tested it, that leaves an error of about 2 meV per atom in an insulator, and up to 20 in a metal. Where both functionals give a crystal no moments and a gap of over 0.15 eV, and r²SCAN shows that the coarser mesh displaces its structure, that is corrected in the same way."}, "structure": {"origin_choice": 2, "cell": {"a": 8.323}, "sites": [["Mg", "8a", 0.125, 0.125, 0.125], ["Cr", "16d", 0.5, 0.5, 0.5], ["O", "32e", 0.2614, 0.2614, 0.2614]], "relaxed_in": "PBE0", "starting_structure": "a measured one from the Crystallography Open Database", "before_relaxation": {"space_group": "Fd-3m", "origin_choice": 2, "cell": {"a": 8.327}, "sites": [["Mg", "8a", 0.125, 0.125, 0.125], ["Cr", "16d", 0.5, 0.5, 0.5], ["O", "32e", 0.2589, 0.2589, 0.2589]]}}, "values": {"volume_Å3_per_atom": 10.3, "density_g_per_cm3": 4.43, "formation_energy_eV_per_atom": -2.563, "band_gap_eV": 5.54, "least_direct_gap_eV": 5.54, "magnetic_order": "antiferromagnetic", "net_spin_moment_μB_per_formula_unit": 0.0, "largest_atomic_spin_moment_μB": 2.46}, "measured": ["Measured at an unlisted temperature: a = 8.329 Å (Tarantino et al., IUCrJ, 2016; COD 1543900). The relaxed volume is 0.2% smaller. In the measured cell, the relaxed fractional coordinates put every atom within 0.01 Å of its measured place.", "The calculation began from the structure of COD 1533115 (Ehrenberg et al., Powder Diffraction 17, 230, 2002)."], "notes_on_the_results": {"notes": ["Relaxed MgCr₂O₄: space group Fd-3m, 14 atoms in the primitive cell, 10.30 Å³ per atom, 4.43 g/cm³", "Neighbours: Mg has 4 O at 1.97 Å [MgO₄ tetrahedron]. Cr has 6 O at 1.99 Å [CrO₆ octahedron, angles 84 to 96°]. O has 1 Mg at 1.97 Å and 3 Cr at 1.99 Å. The shortest Cr–Cr distance is 2.94 Å, Mg–Cr 3.45 Å and Mg–Mg 3.60 Å.", "Formation energy: −2.563 eV per atom, from hcp Mg (space group P6_3/mmc), antiferromagnetic bcc Cr (space group Im-3m) and O₂ molecules.", "Magnetism: antiferromagnetic, with no net moment. Spins are opposed in 2/3 of the Cr–Cr pairs at 2.94 Å. The spins form (210) layers 0.9 Å apart, two up and two down. The moments within atomic spheres, whose radii are about 0.4 of each atom's shortest bond and so grow with it, are Cr ±2.46 μB. r²SCAN searched the magnetic orders from six collinear starts, and its best with opposed spins was then relaxed in PBE0, as were parallel spins. In PBE0 it lies 32 meV per Cr below them. In r²SCAN itself, the best order with opposed spins lies 38 meV per Cr below parallel spins.", "This order strains the crystal by up to 0.3% and shifts atoms by up to 0.01 Å, which is averaged out in the structure above.", "r²SCAN had relaxed the crystal to 10.33 Å³ per atom.", "Band gap (PBE0): 5.54 eV, direct. That is in the zone of the magnetic cell, which is twice as large as the crystal's primitive cell and folds its bands. On this structure r²SCAN's gap is 2.79 eV, and direct."]}, "run_times": {"this_calculation": ["The learned potential PET-OMat, first guess at the structure, which DFT may not use (14 atoms): 10 s on 4 vCPUs (Intel Xeon).", "r²SCAN single point, 11 runs: from 3 s (14 atoms, 4×4×4 k-mesh, light settings) to 10 s (28 atoms, 32 k-points, spin-polarised) on 4 vCPUs (AMD EPYC), summing to 65 s.", "r²SCAN single point, 2 runs (28 atoms, 150 k-points, spin-polarised): 11 to 20 s each on 16 vCPUs.", "r²SCAN relaxation (14 atoms, 4×4×4 k-mesh, spin-polarised, 5 steps): 9 s on 4 vCPUs (AMD EPYC).", "r²SCAN relaxation (28 atoms, 36 k-points, spin-polarised, 5 steps): 12 s on 16 vCPUs (AMD EPYC).", "PBE0 single point, 3 runs (spin-polarised): from 19 s (14 atoms, 4×4×4 k-mesh) to 77 s (28 atoms, 32 k-points) on 16 vCPUs (AMD EPYC), summing to 2.0 min.", "PBEsol+U single point, 2 runs (spin-polarised): 3 s (14 atoms, 16 k-points) and 6 s (28 atoms, 8 k-points) on 4 vCPUs (AMD EPYC).", "PBE0 single point, 2 runs (spin-polarised): 27 s (14 atoms, 4×4×4 k-mesh) and 5.0 min (28 atoms, 32 k-points) on 16 vCPUs (AMD EPYC).", "PBE0 relaxation, 2 runs (spin-polarised, 5 steps): 53 s (14 atoms, 4×4×4 k-mesh) and 2.9 min (28 atoms, 32 k-points) on 16 vCPUs.", "r²SCAN single point with band energies, 3 runs (28 atoms, 150 k-points, spin-polarised): from 11 s (bands at 12 k-points) to 22 s (bands at 65 k-points) on 16 vCPUs (AMD EPYC), summing to 45 s.", "Together these used 3.5 vCPU-hours."]}}